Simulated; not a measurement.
{"formula": "Pd2As", "space_group": "Amm2", "property": "electric field gradients and quadrupole couplings", "method": {"name": "r²SCAN", "program": "dft", "known_error": "In our tests on 74 crystals, 83 quadrupole couplings of various elements lay typically 10% from the measured ones, and within 25% four times in five, though small ones can be far off."}, "notes": ["The gradients are for atoms at rest. Vzz is the tensor's principal value of largest size. A coupling is the size of eQVzz/h, for the isotope's tabulated quadrupole moment Q (Stone, IAEA, INDC(NDS)-0833, 2021). A site's number counts its element's sites in the structure's order."], "caution": "Some of these results are doubtful; see the notes after them.", "structure": {"cell": {"a": 3.072, "b": 3.812, "c": 8.155}, "sites": [["Pd", "2a", 0, 0, 0], ["Pd", "2b", 0.5, 0, 0.3047], ["As", "2a", 0, 0, 0.6959]], "relaxed_in": "r²SCAN", "starting_structure": "a calculated one from the Alexandria database"}, "values": {"sites": {"Pd1": {"Vzz_1e21_V_per_m2": null}, "Pd2": {"Vzz_1e21_V_per_m2": null}, "As": {"Vzz_1e21_V_per_m2": 10.4, "asymmetry": 0.03, "Vzz_axis": "along a", "isotope": "75As", "quadrupole_coupling_size_MHz": 78.0, "highest_NQR_line_MHz": 39.0}}}, "ground_state": {"method": "r²SCAN", "program": "dft", "energy_above_hull_meV_per_atom": 62, "magnetic_order": "none"}, "notes_on_the_results": {"notes": ["In 10²¹ V/m², Vzz comes out as −3.84 (asymmetry 0.16) at Pd1 and −4.04 (asymmetry 0.30) at Pd2. That isn't given as a value, since it's what is left of large parts that cancel, on which our codes have disagreed.", "By Löwdin's projections, As's p orbital along the axis of Vzz holds 1.04 electrons, and the two across it 1.19 each on average. These counts move charge from anions to cations, so they compare only between sites with like neighbours, and to about 0.03 electron. In our tests an imbalance of under 0.2 electron followed the gradient poorly.", "The remaining notes are on the crystal's structure and ground state.", "Another structure of this formula, a measured one (COD 9012381) in space group Cmc2_1, lies 60 meV per atom below the crystal."]}, "run_times": {"this_property": ["r²SCAN single point with electric field gradients (3 atoms, 20,800 k-points): 56 s on 16 vCPUs (Intel Xeon).", "r²SCAN single point with electric field gradients (3 atoms, 8,400 k-points): 76 s on 4 vCPUs (Intel Xeon).", "r²SCAN single point (3 atoms, 4,320 k-points): 94 s on 4 vCPUs (Intel Xeon).", "Together these used 26 vCPU-minutes."]}}